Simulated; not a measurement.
{"material": "amorphous Ta₆₃La₃₇ oxide", "nominal_atomic_percent": {"La": 11.82, "O": 68.05, "Ta": 20.13}, "how_its_cells_were_made": "The learned potential PET-MAD-S 1.6 cooled 6 melts of about 100 atoms (starting temperature 4200 to 4500 K) at 93 to 98 K/ps, with its pressure corrected to DFT's, to 45% of their starting temperature, and then to 300 K in a few ps. VASP, in r²SCAN+rVV10 without spin, then relaxed each glass's atoms and volume at 0 K. Springs kept the hot anions from pairing. So fast a quench leaves more disorder than a real glass has, and the composition may really crystallise or unmix.", "cell": "Number 2 of 6. One cell's values scatter about the glass's.", "atoms_in_the_cell": {"La": 12, "O": 68, "Ta": 20}, "structure": {"method": "A learned potential's quench, last relaxed in r²SCAN+rVV10 by our DFT code.", "cubic_cell_side_angstrom": 11.255, "positions_angstrom": {"La": [[3.38, 6.0, 11.2], [3.31, 9.67, 9.13], [8.67, 0.99, 10.09], [6.16, 3.15, 0.59], [6.11, 8.63, 0.74], [10.94, 3.65, 0.78], [4.78, 9.55, 5.42], [2.57, 2.93, 9.02], [1.95, 6.25, 6.79], [8.55, 11.15, 5.83], [7.62, 3.44, 6.88], [9.83, 9.27, 2.06]], "O": [[6.05, 3.23, 5.04], [7.85, 7.87, 2.24], [4.91, 2.53, 7.45], [5.27, 10.55, 7.79], [6.38, 1.57, 10.09], [11.01, 11.11, 6.34], [2.76, 9.91, 3.98], [1.32, 2.3, 10.95], [2.83, 5.51, 2.41], [1.44, 1.69, 7.2], [8.61, 2.44, 0.67], [6.99, 1.82, 2.62], [8.79, 7.17, 8.32], [8.52, 4.8, 3.49], [3.44, 5.37, 8.84], [11.18, 7.45, 1.43], [10.49, 1.82, 8.91], [9.65, 0.17, 1.06], [0.33, 6.89, 8.71], [8.67, 4.46, 8.7], [7.44, 1.25, 7.64], [2.37, 8.02, 1.95], [3.77, 3.33, 0.04], [2.73, 3.88, 6.68], [7.13, 9.25, 5.37], [8.77, 11.06, 3.48], [11.1, 4.96, 2.83], [10.27, 2.49, 2.85], [0.55, 3.65, 5.0], [3.59, 7.67, 7.49], [3.87, 0.94, 9.4], [6.06, 6.64, 3.9], [10.33, 8.64, 10.64], [5.64, 0.4, 4.7], [5.28, 3.97, 2.73], [3.65, 2.48, 4.74], [0.49, 4.37, 8.19], [1.16, 8.66, 6.23], [10.86, 6.46, 6.41], [5.61, 5.06, 7.05], [2.26, 0.08, 1.51], [1.7, 2.91, 2.24], [6.02, 7.6, 7.19], [5.14, 6.44, 1.39], [7.76, 9.54, 8.01], [4.4, 1.57, 2.1], [1.18, 6.85, 4.33], [3.91, 5.44, 4.91], [1.99, 7.84, 10.41], [6.22, 5.38, 9.57], [4.92, 9.37, 2.72], [8.06, 6.53, 5.58], [7.79, 10.04, 10.72], [1.11, 5.57, 0.36], [2.84, 10.6, 6.5], [8.9, 2.32, 4.97], [4.03, 9.66, 0.24], [9.91, 10.48, 8.86], [4.89, 7.62, 9.91], [1.39, 10.9, 9.22], [9.54, 8.89, 6.18], [9.62, 4.43, 6.22], [1.3, 0.94, 4.5], [10.08, 5.69, 10.26], [9.77, 7.36, 3.77], [7.8, 4.9, 0.5], [0.04, 9.51, 4.04], [7.79, 7.53, 10.6]], "Ta": [[7.76, 8.05, 6.71], [4.65, 5.64, 3.05], [3.21, 9.68, 1.97], [4.53, 3.97, 5.99], [4.94, 6.54, 8.39], [2.64, 1.96, 1.08], [1.47, 10.4, 5.27], [9.95, 3.79, 4.42], [7.98, 6.59, 3.66], [10.32, 5.45, 8.05], [0.29, 7.15, 10.63], [0.09, 0.36, 8.18], [5.37, 1.89, 3.69], [10.89, 7.99, 5.24], [1.82, 2.4, 5.5], [8.76, 8.96, 9.53], [8.0, 5.7, 10.16], [1.08, 6.37, 2.54], [8.88, 1.32, 2.33], [5.5, 1.02, 8.44]]}}, "density": {"method": "The volume that VASP's r²SCAN+rVV10 gave after the learned potential's quench.", "known_error": "It was 4% from the measured density (root mean square) in 45 oxide glasses and dense films.", "g_per_cm3": 7.42}, "thermal_conductivity": {"method": "Calculated by the harmonic theory of Allen and Feldman, in r²SCAN+rVV10 without spin, by our plane-wave PAW DFT code. That relaxed the cell's atoms again at its volume, to 0.003 eV/Å, and found its force constants by perturbation theory, at 500 eV and Γ. They were interpolated to 4×4×4 wavevectors, with the long-ranged forces of the Born charges. A mode's diffusivity sums its couplings to the others by the heat flux, and we gave that sum's delta function a Gaussian's standard deviation of 1 meV, which is four spacings of the lower half of the modes. The modes have Bose–Einstein statistics, and the structure is frozen at every temperature. Anharmonicity, the long free paths of sound waves, any electrons' heat and a film's interfaces are left out.", "known_error": "It usually reads low, and it failed its check on films. For about 55 bulk oxide glasses at room temperature, it gave a median 0.8 of the measured value, and 0.65 to 1.1 for eight in ten. About a quarter of those were measured as diffusivities, which we multiplied by our own heat capacities. For 19 oxide and nitride films the median was 0.8 too, but that range was 0.5 to 1.6, and it predicted the changes between one laboratory's films no better than assuming none. In–Zn and In–Ga–Zn oxides read 0.45 to 0.75, and no oxide of Hf or Zr could be checked. Other temperatures are nearly unchecked, and the cold values can be much lower still, as Si₃N₄'s was at 100 K.", "at_300_k_w_per_m_k": 0.662, "along_x_y_and_z_at_300_k_w_per_m_k": [0.716, 0.605, 0.664], "by_temperature_w_per_m_k": {"100 K": 0.361, "150 K": 0.476, "200 K": 0.559, "250 K": 0.619, "300 K": 0.662, "400 K": 0.716, "500 K": 0.747, "600 K": 0.766}}, "dielectric_response": {"method": "Perturbation theory in r²SCAN+rVV10 by our DFT code, on a shifted 2×2×2 mesh, with the ions' part from the harmonic modes at Γ. One soft mode can dominate that part in a cell.", "known_error": "These weren't themselves checked against measurements. In 356 oxide cells both constants were a median 2% above those of a method in VASP, whose static constant erred by about 25% against measured oxides. That one was 1.6 to 1.8 times too high for five of nine films with much La or Zr, and only 0.4 to 0.6 of the four highest measured constants, those of Nb₂O₅, SrTa₂O₆, LaLuO₃ and a bismuth borate.", "electronic_dielectric_constant": 4.24, "static_dielectric_constant": 20.5, "mean_born_charges_e": {"La": 4.33, "O": -2.47, "Ta": 5.79}}, "run_times": ["r²SCAN+rVV10 relaxation, perturbation theory with a field and Allen–Feldman sums in our DFT code (100 atoms): 627 s on 16 vCPUs (AMD EPYC)."]}